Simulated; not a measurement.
{"formula": "La2Mg3Zn2", "space_group": "C2/m", "property": "optical response and colour of a metal", "method": {"name": "r²SCAN", "program": "dft", "known_error": "In our tests on 21 metals, its reflectance near 633 nm missed the measured one by 4 percentage points in the median, but by 19 to 28 in copper, TiN and AuAl₂, and in an earlier test by 38 in VN."}, "notes": ["The spectrum is that of independent particles, without local fields or spin–orbit coupling. The free electrons' damping isn't calculated, but taken as 0.1 eV. The transitions between bands are smeared by 0.1 eV, and their lifetimes, which would smooth peaks and dips, are left out.", "A reflectance is a flat surface's at normal incidence, and the colour is that of its mirror reflection in daylight. They and ε are means over polarisations. The film is free-standing and has that mean ε, and the sunlight is AM1.5G. The sphere is far smaller than the wavelength, and a value for a range is a mean over photon energy. The dip is the lowest clear local minimum from 390 to 750 nm, and its place is only rough.", "r²SCAN misplaces the f levels of La, so the transitions from or to them are unreliable.", "The lowest plasmon is taken as the first energy at which ε₁ rises through zero with an ε₂ under 2, or under 5 if that zero is sharp. The strongest peak of energy loss can lie far higher. Over 8 eV ε₁ often grazes zero, so the plasmon can be many eV wide, and another zero could have counted. Its energy hasn't been tested against measurement."], "structure": {"cell": {"a": 10.046, "b": 4.763, "c": 7.454, "beta": 95.23}, "sites": [["La", "4i", 0.3576, 0, 0.6549], ["Mg", "2a", 0, 0, 0], ["Mg", "4i", 0.3295, 0, 0.1379], ["Zn", "4i", 0.0581, 0, 0.6525]], "relaxed_in": "r²SCAN", "starting_structure": "a calculated one from the Alexandria database"}, "values": {"unscreened_plasma_energy_of_free_electrons_eV": 3.01, "least_unscreened_plasma_energy_over_polarisations_eV": 2.76, "polarisation_of_plasmon_and_onset": "in the direction in which the crystal conducts best", "lowest_plasmon_eV": 11.19, "interband_onset_eV": null, "reflectance_percent": {"450 nm": 63, "550 nm": 67, "633 nm": 65, "650 nm": 64}, "permittivity_at_633_nm": {"ε1": -9.8, "ε2": 24}, "dip_in_reflectance": {"wavelength_nm": 740, "reflectance_percent": 62}, "interband_ε2": {"0.5 eV": 65, "0.75 eV": 50, "1 eV": 47, "1.25 eV": 34, "1.5 eV": 29, "2 eV": 23, "3 eV": 7.8, "5 eV": 4.6}, "plasmonic_quality_−ε1/ε2_at_633_nm": 0.41, "colour_CIELAB": {"L*": 85, "a*": -2, "b*": 3, "C*": 4}, "sunlight_absorbed_by_an_opaque_piece_percent": 35, "daylight_through_a_10_nm_film_percent": 22, "width_of_hyperbolic_range_eV": 0.0, "absorption_of_a_small_sphere_in_water_um2_per_um3": {"400 to 700 nm": 19, "700 to 1350 nm": 4.4}, "mean_interband_ε2_from_800_to_2500_nm": 43}, "ground_state": {"method": "r²SCAN", "program": "dft", "energy_above_hull_meV_per_atom": 53, "magnetic_order": "none"}, "notes_on_the_results": {"notes": ["The free electrons' plasma energy is 3.01 eV (3.4 at 22° from a, 2.9 along b and 2.8 at 17° from c). The plasmon is given for light polarised in the direction in which the crystal conducts best. With the transitions between bands, the lowest plasmon lies at 11.19 eV, where that polarisation's ε₁ rises through zero and ε₂, with the free electrons' part, is 0.30.", "For light polarised in the direction in which the crystal conducts best, the ε₂ of the transitions between bands is already over 1 at 0.3 eV, the lowest energy that is looked at, so no onset is given. A clear window, in which it stays under 1 just above the plasmon, is looked for only where the plasmon lies under 5 eV.", "At 633 nm, by axis, ε is −16 + 26i at 5° from a, −9.5 + 24i along b and −3.9 + 22i nearly perpendicular to the ab plane. Depending on the polarisation, the reflectance runs from 59 to 71%, a contrast of 12 points.", "The absorption of a small sphere of it in water has no strong, clear peak between 0.5 and 5 eV, but rises to 124 μm² per μm³ by 5 eV. The sphere's plasmon needs ε₁ near −3.5 and a small ε₂.", "From 0.54 eV to 1.10 eV, ε₁ is negative for one polarisation and positive for another. But to count as hyperbolic it has to be larger in size than ε₂ in both, and no such range is 0.05 eV wide. Within that stretch it comes nearest at 0.98 eV, where ε is −10 + 60i nearly perpendicular to the bc plane and 6.5 + 41i at 7° from c."]}, "run_times": {"this_property": ["r²SCAN single point with independent-particle optics (7 atoms, 360 k-points, 113 bands, k·p interpolation between the k-points): 1.8 min on 4 vCPUs (AMD EPYC)."]}}